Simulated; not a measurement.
{"formula": "KLi4Zn3F12", "space_group": "Im-3", "property": "magnetocrystalline anisotropy and orbital moments", "method": {"name": "r²SCAN with spin–orbit coupling, by second variation with a local stand-in for r²SCAN's exchange–correlation kernel in the spins' response", "program": "dft", "known_error": "On 20 ferromagnetic metals in our tests, given their measured structures and orders, it had the measured easy direction for 15 and the anisotropy constant within a factor of two for 10, but another order can reverse its sign."}, "notes": ["These values belong to the calculated collinear order, which may well not be the real one, and another order would have others.", "The finest k-mesh has 216 points, with 120 empty bands and a smearing of 0.1 eV.", "By its cubic symmetry the crystal has no anisotropy of second order.", "The remaining notes are on the crystal's structure and ground state.", "Without a U, r²SCAN can turn an insulating oxide or halide with moments into a metal.", "r²SCAN can give a metal moments that are too large, or that the real one lacks, and can choose the wrong order."], "caution": "The crystal's structure or ground state is in some doubt; see the notes after the results.", "values": {"anisotropy_constant_MJ_per_m3": null}, "structure": {"cell": {"a": 7.462}, "sites": [["K", "2a", 0, 0, 0], ["Li", "8c", 0.25, 0.25, 0.25], ["Zn", "6b", 0, 0.5, 0.5], ["F", "24g", 0, 0.1809, 0.3191]], "relaxed_in": "r²SCAN", "starting_structure": "a calculated one from the Alexandria database"}, "ground_state": {"method": "r²SCAN", "program": "dft", "energy_above_hull_meV_per_atom": 55, "magnetic_order": "ferromagnetic", "kind_of_order_is_decided_in_this_method": false}, "notes_on_the_results": {"notes": ["None of the figures below is given as a value, since it is an oxide or a halide that comes out as a metal, which is often false and then spoils the anisotropy.", "Spin–orbit coupling is added to the collinear state by second variation. In r²SCAN the spin moments within atomic spheres are Zn 0.11, F 0.06 μB. The net spin moment gives μ₀M = 0.06 T.", "Orbital moments within atomic spheres, in second variation, with the spins along a, and positive where parallel to the atom's spin: Zn 0.009 μB.", "The remaining notes are on the crystal's structure and ground state.", "The magnetic order is undecided, since a rougher run with opposed spins, which are slight within the atomic spheres, ended near or below parallel spins and wasn't followed up.", "The ground state's Fermi level lies less than 0.1 eV above a gap of about 0.3 eV, with 2 electrons between them for every 20 atoms, and less than 0.1 eV below a gap of about 5.7 eV, with 1 hole between them for every 20 atoms. A functional without exact exchange, or a high symmetry, can spread out a carrier that the real crystal traps."]}, "run_times": {"this_property": ["r²SCAN single point with force-theorem magnetic anisotropy (20 atoms, 6×6×6 k-mesh, spin-polarised): 44 s on 16 vCPUs (Intel Xeon)."]}}